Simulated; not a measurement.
{"formula": "RbF", "space_group": "Fm-3m", "property": "the optical frequencies, with the atoms that move in each", "method": {"name": "lattice dynamics at Γ, starting from the crystal as relaxed in PBEsol", "program": "our DFT code", "run_in": "PBEsol", "as_run": ["Our DFT code calculated the vibrations at Γ by perturbation theory in PBEsol, for the relaxed crystal."], "in_general": "The harmonic frequencies at the zone centre of the primitive cell are calculated in the ground state's own method and magnetic order, for a metal or an insulator. They leave out the longitudinal shift, anharmonicity and the rest of the zone, so they can't show that a crystal is stable. Against 15 or more crystals' measurements, r²SCAN's and HSE06's highest frequency was typically 2 or 3% off, more if soft. Our DFT code gives the force constants, or VASP the forces on displaced atoms, from which our own scripts take them. The scripts impose the crystal's symmetry and the acoustic sum rule, and find the modes."}, "notes": ["Our DFT code calculated the vibrations at Γ by perturbation theory in PBEsol, for the relaxed crystal."], "values": {"lowest_optical_vibration_at_Γ_in_cm⁻¹": 147, "highest_vibration_at_Γ_without_the_longitudinal_shift_in_cm⁻¹": 147}, "structure": {"cell": {"a": 5.609}, "sites": [["Rb", "4a", 0, 0, 0], ["F", "4b", 0.5, 0.5, 0.5]], "relaxed_in": "PBEsol", "starting_structure": "a measured one from the Crystallography Open Database"}, "notes_on_the_results": {"notes": ["Optical vibrations at Γ in cm⁻¹: 147 (×3). Its kinetic energy is 82% F and 18% Rb. In a polar crystal these are the transverse frequencies.", "Each element's frequency in cm⁻¹, if one of its atoms moved in every primitive cell, all in step, with the other atoms held, as a root mean square over sites and directions: Rb 62 and F 133. That leaves out the forces between an atom and its own copies, the nearest 4.0 Å away, so an atom that moved alone could be far faster. The root mean square of all the frequencies at Γ, with the three acoustic ones as zero, is 104 cm⁻¹."]}, "run_times": {"this_calculation": ["Our DFT code, PBEsol DFPT Γ-point phonons with their ground state (2 atoms, 6×6×6 k-mesh): 2 s on 4 vCPUs (Intel Xeon)."]}}